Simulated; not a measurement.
{"property": "binding energies and charge levels of a defect pair", "host": "Hf₀.₅Zr₀.₅O₂ in hafnia's polar orthorhombic form, with Hf and Zr in alternate (001) planes", "formula": "HfZrO4", "space_group": "Pc", "defect": "Al on a site of Hf next to Mg on a site of Hf", "symbol": "Al_Hf–Mg_Hf", "method": "The defects' values and the gaps are calculated by DFT, and not measured. The main ones are the hybrid HSE06's, with PBE0's and r²SCAN's beside them where those were obtained. The program is the DFT code, a plane-wave PAW code, at 420 eV, with one mean-value k-point in each supercell. In every functional the cell is held at r²SCAN's lattice, and the host's sites and the distances between them are r²SCAN's. At each charge r²SCAN relaxed many starts in the small cell (sites, bonds made or broken, spins and random moves), and the best of those in the main cell. HSE06 then relaxed the best few at the charges that might be stable, with further starts where a carrier might settle on one atom. PBE0, whose gap is wider, relaxed HSE06's lowest states again. Charged cells have Kumagai and Oba's correction (Phys. Rev. B 89, 195205), by our own code, with the static permittivity. Band edges are the perfect crystal's in the same functional, a hybrid's from a coarse mesh plus r²SCAN's change to a fine one, and they aren't shifted to the measured gap. As a check of the size, r²SCAN's lowest structures were relaxed again in the large cell. There is no spin–orbit coupling, dispersion term or vibrational energy. Each run's spin is collinear and fixed. Open shells with no net spin were tried only on dangling bonds in a covalent crystal, or where some moments had turned over by themselves. Holes on separate anions were mostly tried only with parallel spins, so their net spin is undecided.", "known_error": "Against 60 measured levels of pairs, most of them in Si and none a deep one in an oxide, this method's HSE06 missed by 0.09 eV on average and by at most 0.42, so close levels or spins may be in the wrong order, and 14 of the 60 came out metastable or at or beyond a band's edge. Against 18 measured binding energies HSE06 missed by 0.21 eV on average and by at most 0.74, nearly always binding too strongly. Other functionals' values weren't checked against measurements. Levels in wide-gap oxides and nitrides are probably less sure, since they move with the share of exact exchange. The large cell moved about 95% of r²SCAN's levels and bindings by 0.09 eV or less, though it tends to move a layered host's further. Searching 61 defects again, with three times the random moves, found a lower state in HSE06 for 5 of them, by 0.2 to 0.5 eV, and at 7 of 183 stable charges.", "definitions": "The two parts are nearest neighbours of their kinds of site, and an interstitial lies beside its partner or on an atom beside it. A binding energy is the separate parts' energy less the pair's, so it's positive where they attract. At a fixed charge the parts share it in the cheapest way that their counted states allow, which may leave a hole (h⁺) or an electron (e⁻) to the crystal. At a given Fermi level each has its own stable charge, and electrons come and go at that level. A neutral defect is the lowest of its neutral state and its charged ones with their carriers given to the crystal, at the band's edge or self-trapped. Each charge has the lowest sites, shape and spin that were found for it, so a level may join states on unlike sites. Levels are thermodynamic. Stable charges, structures and unlabelled values are HSE06's. A level at or just beyond an edge is of a localised state, and may lie inside the real gap, above all where HSE06's is too narrow. Another functional's values are for the same charges, from its own valence band, and may lie outside its own gap. They're left out where no such state was obtained in it, or its lowest isn't counted. A state isn't counted if a carrier has over 30% of its weight spread on the far half of the atoms, so shallow, hydrogen-like levels are missing, and such a donor or acceptor shows as charged across the gap. Nor is one in which the host breaks down at an extreme charge, by joining its anions with more holes than the parts bring or by further atoms leaving their sites, though most that have a milder charge's shape do count, as do most pairs with v_O at +2. Such states weren't searched in full. A state's energy is its cell's less the perfect cell's, with its electrons exchanged at the valence band's top and no reservoir for its atoms. Its nearest atoms are in Å from its middle. An atom's moment is the spin in its share of the cell, which can be a neighbour's dangling bond's. A small v is a vacancy.", "notes_with_values_in_HSE06_unless_they_name_another_method": ["At charges of +5 and above the search is much less sure in this polar host. In HSE06, like defects in polar HfO₂ and Hf₀.₅Zr₀.₅O₂ differed there by up to 2 eV.", "Some of these results are doubtful; see the notes after them."], "band_gap_eV": {"HSE06": 5.58, "PBE0": 6.35, "r2SCAN": 4.47}, "binding_energies": {"at_fixed_charge": [{"reaction": "Al_Hf(0) + Mg_Hf(+1) → Al_Hf–Mg_Hf(+1)", "doubt": "Undecided, since in HSE06 it would move by -0.9 eV with the rearranged states that aren't counted.", "binding_eV": {"HSE06": 1.47, "r2SCAN": 1.01}}, {"reaction": "Al_Hf(0) + Mg_Hf(0) → Al_Hf–Mg_Hf(0)", "doubt": "Undecided, since in HSE06 it would move by -0.6 eV with the rearranged states that aren't counted.", "binding_eV": {"HSE06": 1.49, "PBE0": 1.5, "r2SCAN": 1.44, "r2SCAN_in_the_large_cell": 1.48}}, {"reaction": "Al_Hf(0) + Mg_Hf(-1) → Al_Hf–Mg_Hf(-1)", "doubt": "Undecided, since in HSE06 it would move by -0.6 eV with the rearranged states that aren't counted.", "binding_eV": {"HSE06": 1.44, "PBE0": 1.43, "r2SCAN": 1.03, "r2SCAN_in_the_large_cell": 1.04}}, {"reaction": "Al_Hf(-1) + Mg_Hf(-2) → Al_Hf–Mg_Hf(-3)", "binding_eV": {"HSE06": -0.07, "PBE0": -0.07, "r2SCAN": -0.07, "r2SCAN_in_the_large_cell": -0.1}}], "by_fermi_level_in_HSE06": [{"fermi_level": "the host's own trapped hole's", "reaction": "Al_Hf(+1) + Mg_Hf(+1) + e⁻ → Al_Hf–Mg_Hf(+1)", "doubt": "Undecided, since in HSE06 it would move by -2.7 eV with the rearranged states that aren't counted.", "binding_eV": {"HSE06": 1.31}}, {"fermi_level": "mid-gap", "reaction": "Al_Hf(-1) + Mg_Hf(-2) → Al_Hf–Mg_Hf(-3)", "binding_eV": {"HSE06": -0.07}}, {"fermi_level": "the conduction band's bottom", "reaction": "Al_Hf(-1) + Mg_Hf(-2) → Al_Hf–Mg_Hf(-3)", "binding_eV": {"HSE06": -0.07}}], "between_neutral_defects_in_HSE06": {"binding_eV": {"HSE06": 1.49}, "with_their_carriers_in_the_crystal": []}}, "stable_charges_in_HSE06": [1, 0, -1, -3], "charge_transition_levels": [{"transition": "(+1/0)", "above_valence_band_eV": {"HSE06": 0.77, "r2SCAN": -0.31}, "below_conduction_band_in_HSE06_eV": 4.81}, {"transition": "(0/-1)", "above_valence_band_eV": {"HSE06": 1.07, "PBE0": 1.46, "r2SCAN": 0.42, "r2SCAN_in_the_large_cell": 0.42}, "below_conduction_band_in_HSE06_eV": 4.51}, {"transition": "(-1/-3)", "above_valence_band_eV": {"HSE06": 1.81, "PBE0": 2.19, "r2SCAN": 0.94, "r2SCAN_in_the_large_cell": 0.95}, "below_conduction_band_in_HSE06_eV": 3.78}], "levels_of_metastable_charges_between": [{"transition": "(-1/-2)", "above_valence_band_eV": {"HSE06": 2.06, "r2SCAN": 1.04}, "below_conduction_band_in_HSE06_eV": 3.53}, {"transition": "(-2/-3)", "above_valence_band_eV": {"HSE06": 1.56, "r2SCAN": 0.84}, "below_conduction_band_in_HSE06_eV": 4.03}], "parts_alone": {"Al_Hf": {"stable_charges_in_HSE06": [1, 0, -1], "charge_transition_levels": [{"transition": "(+1/0)", "above_valence_band_eV": {"HSE06": 0.5, "PBE0": 0.89, "r2SCAN": -0.1}, "below_conduction_band_in_HSE06_eV": 5.08}, {"transition": "(0/-1)", "above_valence_band_eV": {"HSE06": 1.04, "PBE0": 1.42, "r2SCAN": 0.38, "r2SCAN_in_the_large_cell": 0.37}, "below_conduction_band_in_HSE06_eV": 4.54}]}, "Mg_Hf": {"stable_charges_in_HSE06": [1, 0, -1, -2], "charge_transition_levels": [{"transition": "(+1/0)", "above_valence_band_eV": {"HSE06": 0.79, "r2SCAN": 0.12, "r2SCAN_in_the_large_cell": 0.16}, "below_conduction_band_in_HSE06_eV": 4.79}, {"transition": "(0/-1)", "above_valence_band_eV": {"HSE06": 1.01, "PBE0": 1.39, "r2SCAN": 0.01, "r2SCAN_in_the_large_cell": -0.02}, "below_conduction_band_in_HSE06_eV": 4.57}, {"transition": "(-1/-2)", "above_valence_band_eV": {"HSE06": 1.07, "PBE0": 1.46, "r2SCAN": 0.4, "r2SCAN_in_the_large_cell": 0.38}, "below_conduction_band_in_HSE06_eV": 4.51}]}}, "states": [{"method": "HSE06", "charge": 1, "stable_for_fermi_levels_eV": [0.0, 0.77], "net_spin_μB": 2, "structure": "One O lies between the sites, with 1 O at 1.45 Å, 1 Al at 1.84 Å and 1 Zr at 2.63 Å. One Al lies 0.61 Å from a 7-fold site of Hf, with 5 O at 1.82 to 1.93 Å. One Mg lies on a 7-fold site of Hf, with 6 O at 1.98 to 2.32 Å. A 3-fold site of O is empty, 1.23 Å from the O, 2.50 Å from the Al and 2.34 Å from the Mg. Of the host's other atoms, these have drawn together: O–Hf from 3.45 to 2.62 Å. Its largest moments, in μB, are 0.89 on O, 0.66 on O and 0.31 on O.", "energy_eV": {"HSE06": 28992.347}, "of_which_Kumagai_Oba_correction_eV": -0.365, "nearest_atoms": ["O 1.07 0.12 -0.26", "Al 0.78 1.87 0.20", "Mg -1.83 -1.59 0.48", "O 2.51 0.19 -0.46", "O -0.44 2.31 1.48", "O 1.90 2.66 -1.01", "O 2.08 2.50 1.45", "O -0.72 2.22 -0.96", "O -3.22 -2.45 1.60", "O -2.53 0.16 -0.42", "O -0.63 -2.56 -0.95", "O -1.11 -0.38 2.08", "O -0.56 -2.87 1.61", "Zr 0.61 -1.45 -2.32", "O -3.39 -2.44 -1.00", "O 1.96 -2.39 -0.98", "O -1.16 -0.40 -2.95", "O 1.43 0.28 -3.03", "O -0.02 4.60 -0.44", "O 1.38 0.38 2.89", "O 2.64 0.29 4.65"], "next_state_found": {"method": "HSE06", "higher_by_eV": {"HSE06": 1.89}, "net_spin_μB": 4, "structure": "One Mg lies on a 7-fold site of Hf, with 6 O at 2.07 to 2.16 Å. One Al lies 0.40 Å from a 7-fold site of Hf, with 5 O at 1.81 to 1.95 Å. Those two atoms are 3.59 Å apart. Its largest moments, in μB, are 0.89 on O, 0.82 on O, 0.80 on O, 0.61 on O, 0.36 on O and 0.11 on O."}}, {"method": "HSE06", "charge": 0, "stable_for_fermi_levels_eV": [0.77, 1.07], "net_spin_μB": 1, "structure": "One O lies between the sites, with 1 O at 1.45 Å, 1 Al at 1.84 Å and 1 Zr at 2.64 Å. One Al lies 0.63 Å from a 7-fold site of Hf, with 5 O at 1.82 to 1.91 Å. One Mg lies on a 7-fold site of Hf, with 6 O at 2.01 to 2.33 Å. A 3-fold site of O is empty, 1.24 Å from the O, 2.51 Å from the Al and 2.32 Å from the Mg. Of the host's other atoms, these have drawn together: O–Hf from 3.45 to 2.60 Å. Its largest moments, in μB, are 0.63 on O and 0.34 on O.", "energy_eV": {"HSE06": 28993.117}, "of_which_Kumagai_Oba_correction_eV": 0, "nearest_atoms": ["O 1.09 0.10 -0.24", "Al 0.80 1.85 0.21", "Mg -1.89 -1.49 0.44", "O 2.53 0.15 -0.44", "O -0.42 2.27 1.50", "O 1.93 2.63 -1.00", "O 2.10 2.46 1.47", "O -0.66 2.24 -0.96", "O -3.21 -2.47 1.60", "O -2.57 0.23 -0.42", "O -1.08 -0.42 2.13", "O -0.63 -2.59 -0.94", "Zr 0.63 -1.49 -2.30", "O -0.54 -2.91 1.62", "O -3.40 -2.53 -1.00", "O -1.14 -0.45 -2.94", "O 1.97 -2.43 -0.96", "O 1.46 0.23 -3.01", "O 0.01 4.59 -0.42", "O 1.41 0.33 2.92", "O 2.67 0.24 4.68"], "next_state_found": {"method": "HSE06", "higher_by_eV": {"HSE06": 0.12}, "net_spin_μB": 1, "structure": "One O lies between the sites, with 1 O at 1.31 Å, 1 Mg at 2.07 Å and 1 Zr at 2.56 Å. One Al lies 0.43 Å from a 7-fold site of Hf, with 6 O at 1.89 to 2.07 Å. One Mg lies 0.40 Å from a 7-fold site of Hf, with 6 O at 1.95 to 2.25 Å. A 3-fold site of O is empty, 1.32 Å from the O, 4.12 Å from the Al and 2.38 Å from the Mg. Its largest moments, in μB, are 0.48 on O and 0.43 on O."}}, {"method": "HSE06", "charge": -1, "stable_for_fermi_levels_eV": [1.07, 1.81], "net_spin_μB": 0, "structure": "One O lies between the sites, with 1 O at 1.46 Å, 1 Al at 1.87 Å and 1 Zr at 2.37 Å. One Al lies 0.47 Å from a 7-fold site of Hf, with 6 O at 1.82 to 2.25 Å. One Mg lies on a 7-fold site of Hf, with 6 O at 2.01 to 2.34 Å. A 3-fold site of O is empty, 1.06 Å from the O, 2.45 Å from the Al and 2.32 Å from the Mg.", "energy_eV": {"HSE06": 28994.189}, "of_which_Kumagai_Oba_correction_eV": 0.494, "nearest_atoms": ["O 0.93 -0.10 -0.51", "Al 1.04 -1.59 0.60", "Mg -1.94 1.36 0.38", "O 2.39 -0.19 -0.53", "O -0.40 -2.38 1.40", "O 2.16 -2.72 1.56", "O 1.41 -0.43 2.06", "O 1.83 -2.63 -0.90", "O -3.23 2.36 1.54", "O -2.62 -0.34 -0.49", "O -1.20 0.31 2.07", "O -0.68 2.48 -0.99", "Zr 0.60 1.36 -2.35", "O -0.52 2.73 1.57", "O -3.45 2.42 -1.05", "O 1.45 -0.33 -3.12", "O 1.93 2.35 -1.03", "O -0.87 -2.49 -1.13", "O -1.16 0.32 -3.00"], "next_state_found": {"method": "HSE06", "higher_by_eV": {"HSE06": 0.06}, "net_spin_μB": 0, "structure": "One O lies between the sites, with 1 O at 1.47 Å, 1 Al at 1.88 Å and 1 Zr at 2.34 Å. One Al lies 0.45 Å from a 7-fold site of Hf, with 6 O at 1.84 to 2.30 Å. One Mg lies on a 7-fold site of Hf, with 7 O at 2.08 to 2.61 Å. A 3-fold site of O is empty, 1.01 Å from the O, 2.42 Å from the Al and 3.84 Å from the Mg."}}, {"method": "HSE06", "charge": -2, "stable_for_fermi_levels_eV": null, "net_spin_μB": 1, "structure": "One Al lies 0.35 Å from a 7-fold site of Hf, with 6 O at 1.88 to 2.02 Å. One Mg lies on a 7-fold site of Hf, with 6 O at 2.04 to 2.45 Å. Those two atoms are 4.03 Å apart. Its largest moments, in μB, are 0.76 on O and 0.21 on O.", "energy_eV": {"HSE06": 28996.246}, "of_which_Kumagai_Oba_correction_eV": 1.105}, {"method": "HSE06", "charge": -3, "stable_for_fermi_levels_eV": [1.81, 5.58], "net_spin_μB": 0, "structure": "One Al lies on a 7-fold site of Hf, with 6 O at 1.89 to 2.06 Å. One Mg lies on a 7-fold site of Hf, with 6 O at 2.07 to 2.24 Å. Those two atoms are 3.57 Å apart.", "energy_eV": {"HSE06": 28997.802}, "of_which_Kumagai_Oba_correction_eV": 1.877, "nearest_atoms": ["Al -1.25 1.27 0.00", "Mg 1.25 -1.27 0.00", "O -0.77 0.15 -1.44", "O -0.92 2.18 1.64", "O -2.31 2.70 -0.81", "O 0.29 2.22 -0.79", "O -0.20 -0.13 1.05", "O -2.77 0.25 0.96", "O 0.24 -2.83 -0.91", "O 1.75 -2.22 1.79", "O 2.95 -2.27 -0.92", "O 2.22 0.18 -1.40", "O 2.48 0.18 1.18", "O -3.33 -0.07 -1.59"], "next_state_found": {"method": "HSE06", "higher_by_eV": {"HSE06": 0.05}, "net_spin_μB": 0, "structure": "One Al lies on a 7-fold site of Hf, with 6 O at 1.87 to 2.10 Å. One Mg lies on a 7-fold site of Hf, with 7 O at 2.04 to 2.65 Å. Those two atoms are 3.69 Å apart."}}], "search": {"charges_tried": [-5, -4, -3, -2, -1, 0, 1], "r2SCAN_relaxations_in_the_small_cell": 406, "r2SCAN_relaxations_in_the_main_cell": 56, "HSE06_relaxations": 42}, "host_crystal": {"lattice": "relaxed in r²SCAN", "primitive_cell_Å": ["0.0000 5.0513 0.0000", "-0.0078 0.0000 5.0786", "5.2656 0.0000 -0.0080"], "atoms_Å": ["Hf 0.1747 1.1744 0.0010", "Zr 5.1052 3.8692 2.5347", "Zr 2.4724 1.1821 2.5387", "Hf 2.8075 3.8769 -0.0031", "O 0.6838 2.1651 1.8207", "O 4.5383 2.8609 4.3656", "O 1.9054 2.1904 4.3696", "O 3.3166 2.8862 1.8166", "O 1.2180 4.8622 3.8199", "O 4.0558 0.1906 1.2611", "O 1.4230 4.8608 1.2651", "O 3.8508 0.1891 3.8159"], "static_permittivity_in_r2SCAN_xx_yy_zz": [20.5, 25.8, 24.5], "supercells": {"small": {"atoms": 96, "nearest_image_Å": 10.5}, "main": {"atoms": 144, "nearest_image_Å": 12.5, "matrix": [[-2, 1, -1], [1, -2, -1], [-1, -2, 1]], "k_point": [0.188, 0.187, -0.25]}, "large": {"atoms": 312, "nearest_image_Å": 16}}}, "notes_on_the_results": {"notes_with_values_in_HSE06_unless_they_name_another_method": ["Al_Hf–Mg_Hf(+1) has more of the host's atoms off their sites than at -3, so its further carriers may be held by the rearranged host as much as by the defect.", "Al_Hf–Mg_Hf(+1) wasn't searched in full, and its shape wasn't carried to further charges.", "Al_Hf–Mg_Hf(0) has more of the host's atoms off their sites than at -3, so its further carriers may be held by the rearranged host as much as by the defect.", "Al_Hf–Mg_Hf(-1) has more of the host's atoms off their sites than at -3, so its further carriers may be held by the rearranged host as much as by the defect.", "As the cell gives it, Al_Hf would also take the charge -5 within 0.5 eV of the conduction band. That isn't counted, as those electrons may be the host's own, and so may those of any level as near to that band.", "Al_Hf(+1) has a state in which atoms of the host have joined or left their sites to take the further holes, which isn't counted. It would lie under the less positive charges for a Fermi level below 1.34 eV. The state that is given lies 1.14 eV above it.", "Al_Hf(+2) has a state in which atoms of the host have joined or left their sites to take the further holes, which isn't counted. It would lie under the less positive charges for a Fermi level below 1.16 eV.", "Mg_Hf(+1) has more of the host's atoms off their sites than at -2, so its further carriers may be held by the rearranged host as much as by the defect.", "Mg_Hf(+1) wasn't searched in full, and its shape wasn't carried to further charges or to pairs, so a pair's binding against it may be too weak.", "Mg_Hf(0) has more of the host's atoms off their sites than at -2, so its further carriers may be held by the rearranged host as much as by the defect.", "Mg_Hf(+2) has a state in which atoms of the host have joined or left their sites to take the further holes, which isn't counted. It would lie under the less positive charges for a Fermi level below 1.08 eV.", "In HSE06 the host traps a hole by itself, 0.34 eV from the band's edge, so a further one that a defect holds no more than 0.05 eV deeper isn't counted."]}, "run_times": ["search of many r²SCAN relaxations, four at a time, in the small cell, 10 runs (96 atoms): 1,562 to 4,923 s each on 16 vCPUs (AMD EPYC, Intel Xeon).", "r²SCAN relaxation, in the main cell, 57 runs: 65 to 591 s each on 8 vCPUs (AMD EPYC, Intel Xeon).", "HSE06 band edges, in the primitive cell (12 atoms): 27 s on 32 vCPUs (AMD EPYC).", "r²SCAN band edges, in the primitive cell, 2 runs (12 atoms): 9 to 48 s each on 32 vCPUs (AMD EPYC).", "HSE06 relaxation, in the main cell, 42 runs: 7 to 28 s each on one H100.", "HSE06 relaxation, in the main cell: 268 s on 16 vCPUs (AMD EPYC).", "r²SCAN relaxation, in the large cell: 78 s on 32 vCPUs (AMD EPYC).", "r²SCAN relaxation, in the large cell, 3 runs: 7 to 14 s each on one H100.", "PBE0 relaxation, in the main cell, 4 runs: 6 to 9 s each on one H100.", "PBE0 band edges, in the primitive cell (12 atoms): 24 s on 32 vCPUs (AMD EPYC)."]}